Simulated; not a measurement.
{"formula": "V6CoGe", "space_group": "Pm-3", "property": "altermagnetism and spin splitting", "method": {"name": "r²SCAN", "program": "dft", "known_error": "Its classing of a given order agreed with a second analysis for all 137 antiferromagnets in our tests, so it is as sure as the calculated order and structure."}, "notes": ["The remaining notes are on the crystal's structure and ground state.", "r²SCAN puts the magnetic metals Cr, Fe and Co too low in energy beside many of their compounds, so one that has been made can seem unstable, most of all where that element is among its competing phases.", "r²SCAN can give a metal moments that are too large, or that the real one lacks, and can choose the wrong order."], "caution": "The crystal's structure or ground state is in some doubt; see the notes after the results.", "structure": {"cell": {"a": 4.683}, "sites": [["V", "6f", 0.2432, 0, 0.5], ["Co", "1a", 0, 0, 0], ["Ge", "1b", 0.5, 0.5, 0.5]], "relaxed_in": "r²SCAN", "starting_structure": "a calculated one, made by putting other elements into a structure from the Materials Project or the Crystallography Open Database and relaxing it with the learned potential PET-OMat"}, "values": {"is_altermagnet": false, "largest_spin_moment_within_a_sphere_μB": 1.02}, "ground_state": {"method": "r²SCAN", "program": "dft", "energy_above_hull_meV_per_atom": 39, "magnetic_order": "antiferromagnetic"}, "notes_on_the_results": {"notes": ["In the calculated order, spins are opposed in 1/3 of the Co–Co pairs at 4.68 Å and in 2/3 at 6.62 Å. The real crystal's pattern can be another.", "It isn't an altermagnet, since a translation takes one spin's atoms to the other's, which makes the two spins' bands the same at every k-point. None of the orders that were searched is one.", "The remaining notes are on the crystal's structure and ground state.", "In its magnetic order, a distortion strains the crystal by up to 0.3%, which is averaged out in the structure that is given."]}}